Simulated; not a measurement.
{"formula": "Sr2Fe4GeP3", "space_group": "Amm2", "property": "relaxed structure and formation energy", "method": {"name": "r²SCAN", "program": "dft", "known_error": "On magnetic metals in our tests, it missed measured formation enthalpies by 0.08 eV per atom and volumes by 2% on average. Its competing phases and elements may have used any of our builds. Put on one zero, their energies agreed within 0.13 meV per atom in nine of ten, but about one magnetic run in fifty ended in another state."}, "notes": ["A learned potential took the relaxation's first steps, and DFT finished it. No distortion of lower symmetry was looked for, except any that an order of spins or orbitals brings, so the crystal may be unstable against one.", "The hull is built from a list of measured and predicted phases of these elements, in the same method. Most of those were relaxed by a learned potential and then loosely by DFT, which in a few left the potential's cell as it was.", "In our tests the cohesive energies of 22 transition metals missed by 0.4 eV per atom on average, and a compound carries its elements' errors in proportion.", "The states at the Fermi level are averaged over about 0.1 eV.", "A label such as Sr1 counts that element's sites, in the structure's order.", "Our list of phases has no other structure of this formula, so none was compared.", "r²SCAN puts the magnetic metals Cr, Fe and Co too low in energy beside many of their compounds, so one that has been made can seem unstable, most of all where that element is among its competing phases. In our tests, the formation energies of CoSb, Co₂P, Zr₂Co, HfCo₂, FeGe, FeSi and Cr₃Si lay about 0.1 to 0.2 eV per atom above measured ones, but those of Pt's alloys with Cr or Fe (CrPt₃, FePt, FePt₃ and Fe₃Pt) lay about as far below.", "r²SCAN can give a metal moments that are too large, or that the real one lacks, and can choose the wrong order."], "values": {"formation_energy_eV_per_atom": -0.627, "energy_above_hull_meV_per_atom": 53, "cohesive_energy_eV_per_atom": 4.26, "band_gap_eV": 0.0, "states_at_fermi_level_per_eV_per_atom": 0.57, "unenhanced_sommerfeld_coefficient_mJ_per_K2_per_mol_of_atoms": 1.33, "density_g_per_cm3": 5.13, "volume_Å3_per_atom": 18.27, "magnetic_order": "antiferromagnetic", "kind_of_order_is_decided_in_this_method": true, "net_moment_μB_per_formula_unit": 0.0, "dimensions_of_bonding": 3, "is_polar": true, "nearest_neighbours_Å": {"Fe–P": 2.28, "Fe–Ge": 2.42, "Sr–P": 3.18, "Sr–Ge": 3.2}, "neighbours": {"Sr1": "6 P (2 at 3.18, 2 at 3.26 and 2 at 3.29 Å), 2 Ge at 3.28 Å, 8 Fe (4 at 3.58 and 4 at 3.69 Å) and 4 Sr at 3.87 Å", "Sr2": "2 Ge at 3.20 Å, 6 P (2 at 3.23, 2 at 3.26 and 2 at 3.33 Å), 8 Fe (4 at 3.53 and 4 at 3.66 Å) and 4 Sr at 3.87 Å", "Fe": "3 P (1 at 2.28 and 2 at 2.30 Å), 1 Ge at 2.42 Å, 4 Fe at 2.58 to 2.81 Å and 4 Sr at 3.53 to 3.69 Å", "Ge": "4 Fe at 2.42 Å and 4 Sr (2 at 3.20 and 2 at 3.28 Å)", "P1, P2 and P3": "4 Fe at 2.28 to 2.30 Å and 4 Sr at 3.18 to 3.33 Å [PFe₄Sr₄ square antiprism]"}, "lowest_mixture_of_other_formulas": [{"formula": "SrFe2P2", "space_group": "I4/mmm", "share_of_atoms": 0.73, "formation_energy_eV_per_atom": -0.789, "structure_is_from": "the Materials Project"}, {"formula": "SrGe2", "space_group": "P-3m1", "share_of_atoms": 0.132, "formation_energy_eV_per_atom": -0.572, "structure_is_from": "the Materials Project"}, {"formula": "Fe9Ge", "space_group": "C2/m", "share_of_atoms": 0.12, "formation_energy_eV_per_atom": -0.05, "structure_is_by_analogy": true}, {"formula": "Sr5P4", "space_group": "Cmce", "share_of_atoms": 0.018, "formation_energy_eV_per_atom": -1.285, "structure_is_by_analogy": true}], "energy_above_that_mixture_meV_per_atom": 53}, "structure": {"cell": {"a": 5.383, "b": 5.554, "c": 12.218}, "sites": [["Sr", "2a", 0, 0, 0.0006], ["Sr", "2b", 0.5, 0, 0.5], ["Fe", "8f", 0.2602, 0.2473, 0.7444], ["Ge", "2a", 0, 0, 0.3576], ["P", "2a", 0, 0, 0.6455], ["P", "2b", 0.5, 0, 0.1398], ["P", "2b", 0.5, 0, 0.85]], "relaxed_in": "r²SCAN", "before_relaxation": {"source": "a calculated one, made by putting other elements into a structure from the Materials Project or the Crystallography Open Database and relaxing it with the learned potential PET-OMat", "space_group": "Amm2", "cell": {"a": 5.528, "b": 5.524, "c": 11.009}, "sites": [["Sr", "2a", 0, 0, 0], ["Sr", "2b", 0.5, 0, 0.4982], ["Fe", "8f", 0.2546, 0.2444, 0.7426], ["Ge", "2a", 0, 0, 0.3539], ["P", "2a", 0, 0, 0.6501], ["P", "2b", 0.5, 0, 0.1525], ["P", "2b", 0.5, 0, 0.8401]]}}, "notes_on_the_results": {"notes": ["Through its 6 P, each Sr shares faces with 4 Sr, edges with 2 Sr and 4 Fe, and corners with 2 Sr (Sr–P–Sr 113 to 115°) and 16 Fe. Through its 3 P, Fe shares edges with 2 Sr and 2 Fe, and corners with 8 Sr and 5 Fe (Fe–P–Fe 75 to 117°). That count leaves out Ge.", "The formation energy is relative to fcc Sr (ferromagnetic in r²SCAN, unlike the real metal; the moments lower that metal by about 8 meV per Sr atom), ferromagnetic bcc Fe, diamond Ge and black P (measured enthalpies usually start from red P or else from white P, which lies higher)."]}, "run_times": {"relaxation_and_ground_state": ["r²SCAN single point, 22 runs: from 10 s (10 atoms, 256 k-points, light settings) to 3.0 min (10 atoms, 504 k-points, spin-polarised) on 4 vCPUs, summing to 21 min.", "r²SCAN single point, 36 runs (spin-polarised): from 7 s (10 atoms, 162 k-points, light settings) to 87 s (20 atoms, 320 k-points) on 16 vCPUs, summing to 16 min.", "r²SCAN relaxation, 4 runs: from 50 s (10 atoms, 256 k-points, 6 steps) to 3.8 min (20 atoms, 144 k-points, spin-polarised, 10 steps) on 4 vCPUs (Intel Xeon), summing to 7.8 min.", "r²SCAN relaxation, 10 runs (spin-polarised): from 26 s (10 atoms, 200 k-points, 2 steps) to 2.2 min (20 atoms, 144 k-points, 8 steps) on 16 vCPUs, summing to 12 min.", "r²SCAN single point with band energies (20 atoms, 240 k-points, bands at 134 k-points, spin-polarised): 3.9 min on 16 vCPUs (Intel Xeon).", "Together these used 10 vCPU-hours."]}}